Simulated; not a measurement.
{"formula": "IrV2S6", "space_group": "P-1", "property": "one free layer's structure and bands, and the energy to peel it off the crystal", "method": {"name": "r²SCAN+rVV10, with HSE06 for the gap that is marked so", "program": "dft", "known_error": "Layers with moments or a Hubbard U are all but untested against measurement, and in our tests of r²SCAN+rVV10 on others its exfoliation energies lay within the wide scatter of measurements for three crystals and 35% under the one measurement for a fourth, the gaps of 11 monolayers were on average a fifth narrower than tunnelling spectra give on a substrate (which itself narrows them), and the ionisation energies of three dichalcogenides were within 0.15 eV of the usual values on a substrate, so that with the narrow gaps their affinities came out 0.4 to 0.6 eV too large, while wide-gap BN's ionisation energy was 1.5 eV too small. Those tests were all without HSE06."}, "notes": ["Here k is in the reciprocal vectors of the layer's cell.", "The layer's other figures leave out spin–orbit coupling.", "The free layer keeps the order of spins that it has within the crystal, and no other was tried.", "The shortest contact between the crystal's layers is S–S.", "The layer was relaxed with about 14 Å of vacuum between its images, keeping its symmetry, and wasn't tested for distortions or unstable vibrations. Its cell is converged to about 0.3% by its stress, with any steps made between relaxations in fixed cells.", "The space group and the ground state are the bulk crystal's, as are the sizes of the errors in the later notes, though their warnings about the method hold for the layer too.", "The remaining notes are on the crystal's structure and ground state.", "Without a U, the gap in r²SCAN+rVV10 of a compound with moments on an open d shell can be several times too narrow.", "r²SCAN+rVV10 can choose the wrong magnetic order, or give one to a crystal that really has none."], "caution": "Some of these results are doubtful; see the notes after them.", "values": {"exfoliation_energy_meV_per_Å2": 21.0, "exfoliation_energy_meV_per_atom": 65, "exfoliation_energy_from_a_better_stacking_meV_per_Å2": 21.8, "layer_band_gap_eV": 0.84, "layer_gap_is_direct": null, "layer_least_direct_gap_eV": 0.9, "layer_least_direct_gap_at": "Γ", "layer_band_gap_hse06_eV": 1.56, "layer_band_gap_with_spin_orbit_eV": 0.84, "layer_ionisation_energy_eV": 6.09, "layer_electron_affinity_eV": 5.26, "layer_magnetic_order": "antiferromagnetic", "layer_thickness_between_outermost_nuclei_Å": 3.22, "layer_strain_when_freed_percent": {"least": -0.2, "greatest": -0.1}, "layer_spacing_in_the_crystal_Å": 5.94, "shortest_contact_between_layers_Å": 3.43}, "structure": {"free_layer": {"layer_group_in_its_standard_setting": "p-1", "cell": {"a": 6.738, "b": 8.392, "gamma": 101.12}, "columns": ["element", "x", "y", "height_Å", "moment_within_its_sphere_μB"], "atoms": [["Ir", 0.2396, 0.9807, -0.062, -0.03], ["Ir", 0.7604, 0.0193, 0.062, 0.03], ["V", 0.3594, 0.6652, -0.011, 0.44], ["V", 0.921, 0.7003, -0.009, 0.75], ["V", 0.079, 0.2997, 0.009, -0.75], ["V", 0.6406, 0.3348, 0.011, -0.44], ["S", 0.1747, 0.7643, -1.612, -0.03], ["S", 0.0251, 0.1029, -1.504, 0.04], ["S", 0.8722, 0.4392, -1.443, 0.03], ["S", 0.6748, 0.7814, -1.324, -0.03], ["S", 0.5224, 0.1085, -1.323, 0.02], ["S", 0.371, 0.4372, -1.261, -0.01], ["S", 0.629, 0.5628, 1.261, 0.01], ["S", 0.4776, 0.8915, 1.323, -0.02], ["S", 0.3252, 0.2186, 1.324, 0.03], ["S", 0.1278, 0.5608, 1.443, -0.03], ["S", 0.9749, 0.8972, 1.504, -0.04], ["S", 0.8253, 0.2356, 1.612, 0.03]], "relaxed_in": "r²SCAN+rVV10"}, "bulk_crystal": {"cell": {"a": 6.743, "b": 7.71, "c": 7.74, "alpha": 65.91, "beta": 77.1, "gamma": 64.33}, "sites": [["Ir", "2i", 0.2434, 0.0136, 0.4773], ["V", "2i", 0.0782, 0.7005, 0.7991], ["V", "2i", 0.3597, 0.3344, 0.1651], ["S", "2i", 0.032, 0.576, 0.1667], ["S", "2i", 0.1244, 0.7551, 0.4912], ["S", "2i", 0.2377, 0.9055, 0.8162], ["S", "2i", 0.2795, 0.0838, 0.1477], ["S", "2i", 0.3912, 0.2338, 0.489], ["S", "2i", 0.4535, 0.4425, 0.8447]], "relaxed_in": "r²SCAN+rVV10", "starting_structure": "a calculated one from the Alexandria database"}}, "ground_state": {"method": "r²SCAN+rVV10", "program": "dft", "energy_above_hull_meV_per_atom": 61, "magnetic_order": "antiferromagnetic", "kind_of_order_is_decided_in_this_method": false}, "notes_on_the_results": {"notes": ["By an estimate from runs of rigid layers, the crystal would gain 0.8 meV/Å² by sliding its layers to another stacking.", "The layer's gap comes out indirect, with its valence top at k = (0.5, −0.5) and its conduction bottom at k = (0, 0.5), but by under 0.1 eV, too little for the method to settle.", "In HSE06, by the DFT code, at the same positions and without spin–orbit coupling, the layer's gap is 1.56 eV. The crystal's gap in HSE06 is 1.27 eV.", "In the DFT code's r²SCAN+rVV10, the layer's gap is 0.84 eV with spin–orbit coupling and 0.84 eV without. The run with the coupling was started with the spins along the layer's normal.", "The remaining notes are on the crystal's structure and ground state.", "The crystal's relaxation began in space group C2/m with 9 atoms in the primitive cell, and didn't keep that symmetry.", "Against the structure on which the magnetic orders were first compared, the lowest one's relaxation shifts atoms by up to 0.41 Å."]}, "run_times": {"this_property": ["r²SCAN+rVV10 single point, 11 runs (spin-polarised): from 19 s (18 atoms, 20 k-points, cell with vacuum) to 2.3 min (36 atoms, 84 k-points) on 16 vCPUs (AMD EPYC), summing to 19 min.", "r²SCAN+rVV10 relaxation in a fixed cell, 5 runs (36 atoms, 12 k-points, spin-polarised, cell with vacuum): from 83 s (6 steps) to 1.7 min (7 steps) on 16 vCPUs (AMD EPYC), summing to 7.7 min.", "r²SCAN+rVV10 single point with band energies, 5 runs (18 atoms, spin-polarised, cell with vacuum): from 25 s (16 k-points, bands at 13 k-points) to 87 s (20 k-points, bands at 83 k-points) on 16 vCPUs (AMD EPYC), summing to 5.7 min.", "HSE06 single point with band energies (18 atoms, 6 k-points, bands at 6 k-points, spin-polarised, cell with vacuum): 75 s on 32 vCPUs (AMD EPYC).", "HSE06 single point with band energies (18 atoms, 3×3×3 k-mesh, bands at 4 k-points, spin-polarised): 87 s on 16 vCPUs (AMD EPYC).", "r²SCAN+rVV10+SOC single point with band energies (18 atoms, 16 k-points, bands at 13 k-points, cell with vacuum): 84 s on 16 vCPUs (AMD EPYC).", "Together these used 10 vCPU-hours."]}}